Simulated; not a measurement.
{"formula": "C7H6N4", "space_group": "P2_1/c", "property": "band gap", "method": {"name": "HSE06, without phonons or spin–orbit coupling, but for the values that name the coupling", "program": "dft", "known_error": "In our tests on crystals of molecules or rare-gas atoms, HSE06's gap was 2 to 4.6 eV narrower than our G₀W₀'s and 3.8 narrower than one measured band gap, though 0.3 above one edge of absorption."}, "notes": ["Coordinates of k are in the reciprocal axes of the conventional cell."], "values": {"band_gap_eV": 4.18, "gap_type": "direct", "valence_top_at": "zone-boundary point k = (0.5, 0, 0)", "conduction_bottom_at": "zone-boundary point k = (0.5, 0, 0)", "least_direct_gap_eV": 4.18, "band_gap_with_spin_orbit_eV": 4.18}, "structure": {"cell": {"a": 4.091, "b": 10.828, "c": 14.987, "beta": 100.5}, "sites": [["C", "4e", 0.0054, 0.2035, 0.4647], ["C", "4e", 0.0397, 0.6847, 0.3704], ["C", "4e", 0.1149, 0.1241, 0.0669], ["C", "4e", 0.1501, 0.6416, 0.9735], ["C", "4e", 0.1372, 0.1792, 0.9844], ["C", "4e", 0.1712, 0.6982, 0.8916], ["C", "4e", 0.4328, 0.6768, 0.7534], ["H", "4e", 0.0263, 0.1582, 0.4014], ["H", "4e", 0.058, 0.6405, 0.3067], ["H", "4e", 0.2212, 0.0335, 0.0835], ["H", "4e", 0.2575, 0.5512, 0.9892], ["H", "4e", 0.2587, 0.1315, 0.9358], ["H", "4e", 0.401, 0.7295, 0.2287], ["N", "4e", 0.3347, 0.6356, 0.829], ["N", "4e", 0.4246, 0.5161, 0.8402], ["N", "4e", 0.419, 0.0859, 0.782], ["N", "4e", 0.4289, 0.512, 0.2263]], "relaxed_in": "r²SCAN+rVV10", "starting_structure": "a measured one from the Crystallography Open Database"}, "ground_state": {"method": "r²SCAN+rVV10", "program": "dft", "energy_above_hull_meV_per_atom": 297, "band_gap_eV": 3.41, "magnetic_order": "none"}, "notes_on_the_results": {"notes": ["Spin–orbit coupling doesn't change the gap in r²SCAN on this structure, and so is taken not to change HSE06's.", "The remaining notes are on the crystal's structure and ground state.", "Its volume ends 8% smaller than in the measured structure from which it began. The calculation leaves out thermal and zero-point expansion."]}, "run_times": {"this_property": ["HSE06 single point with band energies (68 atoms, 10 k-points, bands at 6 k-points): 53 s on 32 vCPUs (Intel Xeon).", "r²SCAN single point, 2 runs (68 atoms): 17 s (20 k-points) and 18 s (64 k-points) on 16 vCPUs.", "r²SCAN single point with band energies, 3 runs (68 atoms, 20 k-points): from 15 s (bands at 8 k-points) to 26 s (bands at 44 k-points) on 16 vCPUs (Intel Xeon), summing to 61 s.", "r²SCAN+SOC single point with band energies (68 atoms, 20 k-points, with a search for the band edges over many further k-points): 30 s on 16 vCPUs (Intel Xeon).", "Together these used 62 vCPU-minutes.", "Of these, the runs added for a study of the band edges with spin–orbit coupling (methods run: r²SCAN, r²SCAN+SOC) used 34 vCPU-minutes.", "A calculation may also rest on runs that weren't added for it."]}}